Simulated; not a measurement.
{"formula": "Sc3ZnN", "space_group": "R-3c", "property": "relaxed structure and formation energy", "method": {"name": "r²SCAN", "program": "dft", "known_error": "On compounds other than oxides and halides in our tests, it missed measured formation enthalpies by 0.06 eV per atom and volumes by 1.6% on average. Its competing phases and elements may have used one too. Put on one zero, their energies agreed within 0.13 meV per atom in nine of ten, but about one magnetic run in fifty ended in another state."}, "notes": ["A learned potential took the relaxation's first steps, and DFT finished it. No distortion of lower symmetry was looked for, except any that an order of spins or orbitals brings, so the crystal may be unstable against one.", "The hull is built from a list of measured and predicted phases of these elements, in the same method. Most of those were relaxed by a learned potential and then loosely by DFT, which in a few left the potential's cell as it was.", "In our tests the cohesive energies of 22 transition metals missed by 0.4 eV per atom on average, and a compound carries its elements' errors in proportion.", "The formation energy is relative to hcp Sc (ferromagnetic in r²SCAN, unlike the real metal; the moments lower it by about 40 meV per atom), hcp Zn and N₂ molecules.", "Our list of phases has no other structure of this formula, so none was compared."], "caution": "Some of these results are doubtful; see the notes after them.", "values": {"formation_energy_eV_per_atom": -1.11, "energy_above_hull_meV_per_atom": 0, "cohesive_energy_eV_per_atom": 4.78, "band_gap_eV": 0.0, "states_at_fermi_level_per_eV_per_atom": 0.09, "unenhanced_sommerfeld_coefficient_mJ_per_K2_per_mol_of_atoms": 0.22, "density_g_per_cm3": 4.25, "volume_Å3_per_atom": 16.73, "magnetic_order": "none", "dimensions_of_bonding": 3, "is_polar": false, "nearest_neighbours_Å": {"Sc–N": 2.21, "Sc–Zn": 2.8}, "neighbours": {"Sc": "2 N at 2.21 Å (165° apart), 4 Zn (1 at 2.80, 2 at 3.11 and 1 at 3.38 Å) and 8 Sc (4 at 3.11 and 4 at 3.13 Å)", "Zn": "12 Sc (3 at 2.80, 6 at 3.11 and 3 at 3.38 Å)", "N": "6 Sc at 2.21 Å [NSc₆ octahedron]"}, "lowest_mixture_of_other_formulas": [{"formula": "Sc2Zn", "space_group": "Pnma", "share_of_atoms": 0.48, "formation_energy_eV_per_atom": -0.295, "structure_is_from": "OQMD"}, {"formula": "Sc6N5", "space_group": "C2/m", "share_of_atoms": 0.44, "formation_energy_eV_per_atom": -2.002, "structure_is_from": "Alexandria"}, {"formula": "ScZn", "space_group": "Pm-3m", "share_of_atoms": 0.08, "formation_energy_eV_per_atom": -0.407, "structure_is_from": "the Materials Project"}], "energy_above_that_mixture_meV_per_atom": -54}, "structure": {"cell": {"a": 6.18, "c": 15.177}, "sites": [["Sc", "18e", 0.4534, 0, 0.25], ["Zn", "6a", 0, 0, 0.25], ["N", "6b", 0, 0, 0]], "relaxed_in": "r²SCAN", "before_relaxation": {"source": "a calculated one from the Open Quantum Materials Database", "space_group": "R-3c", "cell": {"a": 6.195, "c": 15.219}, "sites": [["Sc", "18e", 0.4527, 0, 0.25], ["Zn", "6a", 0, 0, 0.25], ["N", "6b", 0, 0, 0]]}}, "notes_on_the_results": {"notes": ["The states at the Fermi level are averaged over about 0.1 eV. Its bands overlap so little that this average may be what gives it most of them, so they and the Sommerfeld coefficient are only rough.", "The relaxed crystal is itself among the listed phases, one from OQMD.", "No lower state came from starting with parallel spins.", "It has no gap, as the valence and conduction bands overlap, by at least 0.08 eV.", "Its bands, in r²SCAN, touch or overlap only slightly, and that functional can close a real gap."]}, "run_times": {"relaxation_and_ground_state": ["The learned potential PET-MAD, first guess at the structure, which DFT may not use (10 atoms): 13 s on 4 vCPUs (AMD EPYC).", "r²SCAN single point, 5 runs (10 atoms): from 7 s (4×4×4 k-mesh, spin-polarised) to 16 s (8×8×8 k-mesh) on 4 vCPUs (AMD EPYC), summing to 53 s.", "r²SCAN relaxation (10 atoms, 5×5×5 k-mesh, 5 steps): 12 s on 4 vCPUs (AMD EPYC).", "r²SCAN relaxation (10 atoms, 6×6×6 k-mesh, 2 steps): 10 s on 16 vCPUs (AMD EPYC).", "r²SCAN single point with band energies, 2 runs (10 atoms, 320 k-points): 9 s (bands at 162 k-points) and 19 s (bands at 507 k-points) on 16 vCPUs (AMD EPYC).", "r²SCAN single point with band energies (10 atoms, 320 k-points, bands at 11 k-points): 9 s on 4 vCPUs (AMD EPYC).", "Together these used 16 vCPU-minutes."]}}